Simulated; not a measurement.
{"formula": "YPoI", "space_group": "Pmmn", "property": "refractive index and optical absorption", "method": {"name": "r²SCAN+rVV10 by independent particles, moved to HSE06's gap, without excitons, local fields, phonons or spin–orbit coupling", "program": "dft", "known_error": "In our tests on 54 crystals with direct gaps over 1.2 eV, it missed the refractive index measured below the gap by 3% on average, while Abbe numbers were about a quarter too high, and absorption near the edge was often only half the measured."}, "notes": ["Local fields would lower the index and the absorption most for light polarised perpendicular to its layers. In our tests on four layered semiconductors, that index less the one within the layers was 0.2 to 0.6 too high, so a large birefringence may be half the real one, and a small one many times too small or of the wrong sign. If p, d or f levels of Po and I form a band edge, spin–orbit coupling mixes them, which can brighten a weak or forbidden transition, though not one that parity forbids, and can shrink the spread between polarisations.", "The onsets share the error of HSE06's gap. We have no test against measurement on compounds of Po or At, and in our tests on 56 of Tl, Pb or Bi, HSE06 without spin–orbit coupling missed the measured gap by 0.5 eV on average, and was usually too wide.", "The remaining notes are on the crystal's structure and ground state.", "Nearly all the compounds of Po from which the hull is built are copies of like elements' compounds, so a missing competing phase is likelier than usual.", "The ground state's two gaps alone don't show whether spin–orbit coupling has inverted the bands.", "Without spin–orbit coupling, the gap in r²SCAN+rVV10 of a compound of Pb, Bi or Po can be far wider than the real one, as it is in PbTe and Bi₂Te₃.", "With spin–orbit coupling a gap in r²SCAN+rVV10 is usually too narrow, unless the bands are inverted, so it needn't be nearer the real one than the gap without."], "caution": "Some of these results are doubtful; see the notes after them.", "structure": {"origin_choice": 2, "cell": {"a": 4.35, "b": 6.254, "c": 8.656}, "sites": [["Y", "2a", 0.25, 0.25, 0.1328], ["Po", "2b", 0.25, 0.75, 0.1316], ["I", "2b", 0.25, 0.75, 0.6219]], "relaxed_in": "r²SCAN+rVV10", "starting_structure": "a guess, made by putting other elements into another crystal's structure, with its cell estimated from like compounds, by learned potentials and a fit to DFT's volumes"}, "values": {"refractive_index_at_long_wavelengths": 2.59, "electronic_permittivity": 6.72, "refractive_index_at_589_nm": 2.99, "refractive_index_at_589_nm_by_polarisation": {"along a": 2.96, "along b": 3.3, "along c": 2.67}, "birefringence_at_long_wavelengths": 0.304, "birefringence_at_589_nm": 0.629, "abbe_number": null, "onset_of_direct_absorption_at_1_per_μm_eV": 2.42, "onset_above_band_gap_eV": 0.86, "onset_of_direct_absorption_at_10_per_μm_eV": 2.6, "direct_absorption_at_589_nm_per_μm": 0.049, "efficiency_of_an_ideal_solar_cell_0.5_μm_thick_by_direct_absorption_percent": 8.8}, "ground_state": {"method": "r²SCAN+rVV10", "program": "dft", "energy_above_hull_meV_per_atom": 10, "magnetic_order": "none"}, "notes_on_the_results": {"notes": ["Every transition is moved up by 0.34 eV, which makes the least direct gap 1.66 eV, as in HSE06. The band gap in HSE06 is 1.56 eV, and without phonons nothing is absorbed between the two.", "The transition across r²SCAN+rVV10's least direct gap, at Γ, is forbidden or nearly so: its Kane energy 2|p|²/m is under 0.01 eV. The first transition at that point whose mean Kane energy is 1 eV or more lies 0.78 eV higher.", "Direct absorption that is under 1 per μm, but can still matter in a thick piece, begins at the least direct gap of 1.66 eV.", "Some polarisation reaches 1 per μm at 2.41 eV, and at 2.90 eV all of them do, a spread of 0.49 eV. By axis, it is first reached at 2.53 eV along a, 2.41 eV along b and 2.90 eV along c.", "Up to 9 eV, the mean ε₂, smoothed by 0.1 eV, has peaks of 9.5 at 3.0 eV and 7.9 at 5.7 eV.", "Light of 589 nm lies above the direct gap, so the index there is the real part of a complex one, which we haven't tested and which can change fast with the wavelength. The mean index rises by 0.7252 from 656 to 486 nm, for an Abbe number of 2.7, which doesn't count, since the crystal absorbs at or near those wavelengths.", "Sunlight (AM1.5G) offers 27.0 mA/cm² above the band gap of 1.56 eV, of which a film 500 nm thick on a mirror, with no reflection at its front, absorbs 7.8 by direct transitions. With only the radiative loss of a perfect absorber with that gap, a film's efficiency would be 8.8%.", "Spin–orbit coupling, which is left out, narrows the least direct gap by 0.58 eV, and may move the onsets by as much. The absorption at 589 nm could then be much stronger. A solar cell's efficiency could be far from this one."]}, "run_times": {"this_property": ["HSE06 single point with band energies (6 atoms, 90 k-points, bands at 3 k-points): 42 s on 16 vCPUs (Intel Xeon).", "r²SCAN+rVV10 single point with independent-particle optics, 2 runs (6 atoms, 80 k-points): 34 s (1 k-point for the optics, 22 empty bands) and 5.0 min (50 empty bands, k·p interpolation between the k-points) on 4 vCPUs (Intel Xeon).", "Together these used 33 vCPU-minutes."]}}